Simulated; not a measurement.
{"formula": "ScRuPdGa", "space_group": "F-43m", "property": "orbital make-up of the electronic states", "method": {"name": "r²SCAN, with Löwdin's projections of the states", "program": "our DFT code", "known_error": "In our tests on 61 crystals, our DFT code and VASP agreed within 0.05 eV on a centre and 1 point on a share nine times in ten, but another choice of orbitals often changes a share by 10 to 60% of itself, and typically moves a centre by 0.1 eV, or by 0.3 for an early metal's d and 0.7 for a metal's p."}, "notes": ["Our DFT code projects the states on free atoms' orbitals, made orthogonal by Löwdin's method, and our own script averages over energy, so counts and shares are approximate.", "A shell's centre is the mean energy of the middle 80% of its filled states, over all its element's atoms, and its marks are the means around their 10% and 90% points. Its count includes its share of the bonds, so a formally empty shell has one too.", "Energies are from the Fermi level, and states are counted down to −12 eV, or −17 for Sc 3d, Ga 4s and Ga 4p. A shell may have gaps between its marks, so its centre is a mean and needn't be a level. Weight in a distant band can pull a mark far out, and the centre too.", "Densities of states are of both spins, and are converged to about 5%, except beside narrow peaks and in dips. Those at the Fermi level are averaged over about 0.1 eV, so beside a steep edge they take in its tail.", "The rest of the states lies in shells that aren't named, such as most elements' outer s, or in no orbital, as between the atoms. Most metals' empty p shells aren't projected on, so their neighbours' counts and shares take in part of that weight.", "The d shell of Sc is wide enough to take in part of the neighbours' states, so its weight in the filled states and at the Fermi level can be too high."], "structure": {"cell": {"a": 6.231}, "sites": [["Sc", "4a", 0, 0, 0], ["Ru", "4c", 0.25, 0.25, 0.25], ["Pd", "4d", 0.75, 0.75, 0.75], ["Ga", "4b", 0.5, 0.5, 0.5]], "relaxed_in": "r²SCAN", "starting_structure": "a calculated one from the Open Quantum Materials Database"}, "values": {"filled_shells": {"Sc 3d": {"electrons_per_atom": 1.8, "centre_eV": -2.8, "lower_mark_eV": -5.8, "upper_mark_eV": -0.7}, "Ru 4d": {"electrons_per_atom": 7.6, "centre_eV": -2.15, "lower_mark_eV": -4.4, "upper_mark_eV": -1.1}, "Pd 4d": {"electrons_per_atom": 9.2, "centre_eV": -4.18, "lower_mark_eV": -5.2, "upper_mark_eV": -2.5}, "Ga 4s": {"electrons_per_atom": 1.2, "centre_eV": -7.3, "lower_mark_eV": -8.6, "upper_mark_eV": -2.2}, "Ga 4p": {"electrons_per_atom": 2.3, "centre_eV": -3.61, "lower_mark_eV": -5.5, "upper_mark_eV": -1.2}}, "states_at_the_fermi_level_per_eV_per_atom": 0.2, "mean_states_per_eV_per_atom_in_ranges_from_the_fermi_level": {"−1.5 to 0 eV": 0.5, "−0.3 to 0 eV": 0.11, "0 to 0.3 eV": 0.38, "0 to 1.5 eV": 0.56}, "shares_at_the_fermi_level_percent": {"Ru 4d": 32, "Sc 3d": 22, "Ga 4p": 19, "Pd 4d": 16, "Ga 4s": 1, "the rest": 10}, "states_at_the_fermi_level_per_eV_per_atom_of_its_element": {"Sc 3d": 0.18, "Ru 4d": 0.26, "Pd 4d": 0.13, "Ga 4s": 0.004, "Ga 4p": 0.15}}, "ground_state": {"method": "r²SCAN", "program": "our DFT code", "energy_above_hull_meV_per_atom": 0, "magnetic_order": "none"}, "notes_on_the_results": {"notes": ["Within 1.5 eV of the Fermi level the density of states, per eV and atom and averaged over about 0.1 eV, is highest (1.22) at the lower end of that range. Within 1.5 eV of the Fermi level it is lowest (0.093) at −0.25 eV."]}, "run_times": {"this_property": ["Our DFT code, r²SCAN single point with density of states (4 atoms, 10×10×10 k-mesh, 18×18×18 k-mesh for the density of states): 20 s on 4 vCPUs (AMD EPYC)."]}}